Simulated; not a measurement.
{"subject": "Diffusion of one Y adatom on monolayer MoS₂", "series": ["Adatoms on monolayer MoS₂, in which the adatom changes", "Y adatoms on free-standing monolayers, in which the monolayer changes"], "substrate": "The cell has Mo₁₆S₃₂ and one adatom, in 12.69 × 12.69 Å at 60°, and is 18.6 Å high. The sheet is free-standing, with no atom held, and its unstrained r²SCAN+rVV10 lattice constant is 3.172 Å. The clean slab was relaxed in each semilocal method, also from one random shake, which found nothing lower by over 0.02 eV.", "method": {"r²SCAN+rVV10": "Plane-wave PAW in the DFT code, with a cutoff of 450 eV (the middle of a smooth one), 2 × 2 k-points centred on Γ, Gaussian smearing of 0.01 eV extrapolated to zero, and a dipole correction. Spin is collinear, with a free moment. Each site and saddle is converged to 0.03 eV/Å on DFT's own forces, and each saddle's DFT curvature along its path is negative or nearly zero, unless a doubt says otherwise. Forces had an SCF tolerance of 1e-6 eV an atom, which is looser than the default. Each energy had the default, and the program's search for lower electronic states.", "rev-vdW-DF2": "Converged in the same way at its own lattice constant (-0.1%), with a cutoff of 420 eV. Its points began at r²SCAN+rVV10's, and it had no search of its own for other sites or paths.", "PBEsol": "Converged in the same way at its own lattice constant (-1.0%), with a cutoff of 420 eV. Its points began at r²SCAN+rVV10's, and it had no search of its own for other sites or paths.", "HSE06+D3(BJ)": "Single points on r²SCAN+rVV10's structures, at 420 eV, with the search for lower electronic states. D3 has its published weights, under which its coefficients can jump along a path, so the barriers are HSE06's without it. Only each route's highest saddle was repeated.", "search": "The learned potential PET-MAD-S v1.6.0, corrected to this case's 35 r²SCAN+rVV10 points, proposed the structures. From 6 unlike places it found 2 sites and traced 2 paths between sites. Exchange with the surface's atoms isn't covered. Every energy here is DFT's, but which sites a saddle joins, and the stability of each point in other directions, rest on that corrected potential.", "left_out": "The energies have no zero-point or thermal part, and no spin–orbit coupling. The cell is neutral, and the surface has no defects but those named."}, "known_errors": ["Against 87 measured barriers on flat faces, mostly of metals, r²SCAN+rVV10's median error is 26% (0.08 eV), more often too high than too low, which misses our mark of 20%. Between cases that share an adatom or a substrate and differ by over 0.1 eV, it has the right order in 169 of 186 pairs, with a mean error of 47% of the mean difference. The measurements have errors too, and those of different laboratories sometimes differ severalfold. Only 9 of them aren't on metals (Ge(001), Si(001), TiO2(110), graphene), and there the median error is 31% (0.09 eV), or 26% in PBEsol.", "Against 26 measured adsorption energies of metal atoms, nearly all on metals, r²SCAN+rVV10's median error is 26% (0.53 eV; always guessing the measured median gives 15%), and it binds too strongly in 21. That misses our mark of 10%.", "A harder search from other starts, begun on another potential, was made for 10 random cases of this sort. It changed 1 of 8 barriers by over 0.03 eV (+0.03 eV), and 1 more had a value in only one of the searches. Rearranged structures are only met by chance, and it met one over 0.1 eV below the usual search's lowest in none of those cases. In one its lowest site was 0.4 eV (15%) higher.", "In 5 random cases on sheets, a wider cell changed barriers by a mean of 0.01 eV (2% of their mean size) and at most 0.02 eV, and adsorption energies by a mean of 0.03 eV (1% of their mean size) and at most 0.08 eV. In 1 case the larger cell gave no barrier."], "meanings": "An adsorption energy is from the clean slab and the free atom, and is negative where the atom binds. A barrier for hopping is the highest saddle on the lowest route that was found from the adatom's lowest site to a copy of it, less that site's energy. A structure counts as rearranged, and not as a site, if an atom of the slab has left its place, or if the adatom lies over 2 Å below where it would touch the slab from above (by covalent radii).", "doubts": ["Some of these results are doubtful; see the notes after them."], "energies_eV": {"barrier for hopping, in the easiest direction": {"r²SCAN+rVV10": 0.348, "rev-vdW-DF2": 0.352, "PBEsol": 0.351, "HSE06": 0.239}, "adsorption energy": {"r²SCAN+rVV10": -2.577, "rev-vdW-DF2": -2.476, "PBEsol": -2.709, "HSE06+D3(BJ)": -2.724}}, "agreement_between_methods": ["The barrier for hopping spans 0.113 eV among these 4 methods, or 35% of their mean size.", "The adsorption energy spans 0.248 eV among these 4 methods, or 9% of their mean size.", "They agree on the sign of each energy that more than one of them gives."], "rates_per_second": {"about": "At 25, 100, 250 and 400 °C, for crossing one copy of that saddle from the site that its barrier counts from, by transition-state theory with no tunnelling or recrossing. Every method takes r²SCAN+rVV10's prefactors, which treat the adatom alone, on a held slab, as a quantum harmonic oscillator. The prefactors haven't been checked against measurements, and an error of 0.1 eV in a barrier changes a rate 49-fold at 25 °C and 5.6-fold at 400 °C.", "hopping, in the easiest direction": {"prefactor": "4.8e12, 4.8e12, 4.7e12, 4.7e12 (from vibrations of 5.0, 5.2 and 6.2 THz at the site, and 5.4 and 6.2 THz across the saddle)", "r²SCAN+rVV10": "6.3e6, 9.5e7, 2.1e9, 1.2e10", "rev-vdW-DF2": "5.4e6, 8.4e7, 1.9e9, 1.1e10", "PBEsol": "5.6e6, 8.7e7, 2.0e9, 1.1e10", "HSE06": "4.4e8, 2.8e9, 2.4e10, 7.7e10", "fastest_over_slowest": "81, 34, 12, 7"}}, "routes_in_r²SCAN+rVV10": {"barrier for hopping, in the easiest direction": "Routes of this height span the whole plane. On the corrected potential one of them has 1 move, of 3.2 Å, and advances by (3.2, 0.0) Å."}, "sites_and_saddles_in_r²SCAN+rVV10": {"lowest site": {"place": "a hexagon's centre", "nearest_neighbours_A": "2 S at 2.43, 1 S at 2.45", "height_over_the_clean_slab's_outermost_atom_A": 1.48, "most_displaced_atom_of_the_slab": "S, by 0.30 Å", "adatom's_Bader_charge_e": 1.69, "adatom's_Hirshfeld_moment_muB": 0.2, "cell's_moment_muB": 1.0, "highest_filled_and_lowest_empty_level_at_the_sampled_k_points_from_the_vacuum_eV": {"r²SCAN+rVV10": [-3.47, -3.19], "HSE06+D3(BJ)": [-3.58, -2.88]}, "atoms_around_the_adatom_A": "Y 0.00 0.00 0.00; S -1.72 -1.10 -1.31; S 0.09 2.04 -1.32; S 1.79 -1.04 -1.31; Mo -1.45 0.84 -3.00; Mo 0.01 -1.84 -2.97; Mo 1.59 0.91 -2.97; S -3.10 1.79 -1.50; S 3.24 1.82 -1.48; S 0.05 -3.73 -1.48"}, "saddle of the hop": {"energy_over_the_lowest_site_eV": 0.348, "place": "0.8 Å from a hexagon's centre", "nearest_neighbours_A": "1 S at 2.36, 1 S at 2.45, 1 S at 2.91, 1 S at 3.05, 1 Mo at 3.27", "height_over_the_clean_slab's_outermost_atom_A": 1.49, "most_displaced_atom_of_the_slab": "S, by 0.70 Å", "adatom's_Bader_charge_e": 1.67, "adatom's_Hirshfeld_moment_muB": 0.3, "cell's_moment_muB": 1.0, "highest_filled_and_lowest_empty_level_at_the_sampled_k_points_from_the_vacuum_eV": {"r²SCAN+rVV10": [-3.31, -3.04], "HSE06+D3(BJ)": [-3.39, -2.81]}, "adatom's_rough_share_of_the_motion_along_the_path": 0.93, "atoms_around_the_adatom_A": "Y 0.00 0.00 0.00; S 1.05 1.81 -1.09; S -1.01 -1.56 -1.60; S 2.15 -1.37 -1.40; S -2.36 1.26 -1.47; Mo -0.90 0.30 -3.13; Mo 2.29 0.53 -2.93; Mo 0.64 -2.38 -3.09"}, "other site 1": {"energy_over_the_lowest_site_eV": 0.077, "place": "the site above Mo", "nearest_neighbours_A": "3 S at 2.62, 1 Mo at 3.43", "height_over_the_clean_slab's_outermost_atom_A": 1.9, "most_displaced_atom_of_the_slab": "S, by 0.05 Å", "adatom's_Bader_charge_e": 1.25, "adatom's_Hirshfeld_moment_muB": 1.23, "cell's_moment_muB": 3.0, "highest_filled_and_lowest_empty_level_at_the_sampled_k_points_from_the_vacuum_eV": {"r²SCAN+rVV10": [-3.72, -3.38]}, "atoms_around_the_adatom_A": "Y 0.00 0.00 0.00; S 0.00 -1.85 -1.86; S -1.60 0.93 -1.86; S 1.61 0.93 -1.86; Mo 0.00 0.00 -3.43; S -3.18 -1.83 -1.89; S 0.00 3.67 -1.89; S 3.18 -1.83 -1.89"}}, "clean_surface": {"band_edges_on_a_Γ_centred_3x3_mesh_from_the_vacuum_eV": {"r²SCAN+rVV10": [-6.16, -4.39], "HSE06+D3(BJ)": [-6.38, -4.23]}, "the_same_at_the_k_points_of_the_adatom's_runs,_which_can_miss_the_edges": {"r²SCAN+rVV10": [-6.16, -4.21], "HSE06+D3(BJ)": [-6.42, -4.01]}}, "free_atom": {"moment_muB": {"r²SCAN+rVV10": 1.0, "rev-vdW-DF2": 1.0, "PBEsol": 1.0, "HSE06+D3(BJ)": 1.0}}, "notes_on_the_results": {"doubts": ["The search in r²SCAN+rVV10 ended with a site or path that DFT hadn't converged and that might change a barrier.", "For the lowest site, the program warned in HSE06+D3(BJ) that it couldn't confirm the electronic state as the lowest."]}, "run_times": ["r²SCAN+rVV10 scan of a sheet's lattice constant in the DFT code (3 atoms): 13 s on 8 vCPUs (AMD EPYC).", "r²SCAN+rVV10 relaxation of a clean slab (48 atoms): 111 s on 16 vCPUs (AMD EPYC).", "search for sites and paths on the learned potential PET-MAD-S v1.6.0 (49 atoms): 113 s on 8 vCPUs (Intel Xeon).", "r²SCAN+rVV10 single points that steer the search in the DFT code, 3 runs (49 atoms): 61 to 116 s each on 16 vCPUs (AMD EPYC, Intel Xeon).", "search for sites and paths on the learned potential PET-MAD-S v1.6.0, corrected to the DFT points so far, 3 runs (49 atoms): 134 to 269 s each on 8 vCPUs (AMD EPYC, Intel Xeon).", "r²SCAN+rVV10 points that settle a minimum, and its search for lower states, in the DFT code, 2 runs (49 atoms): 241 to 397 s each on 16 vCPUs (AMD EPYC).", "r²SCAN+rVV10 points that settle a saddle, and its search for lower states, in the DFT code, 2 runs (49 atoms): 519 to 691 s each on 16 vCPUs (AMD EPYC, Intel Xeon).", "r²SCAN+rVV10 single point of a clean slab, with the search for lower states, in the DFT code (48 atoms): 105 s on 16 vCPUs (AMD EPYC).", "r²SCAN+rVV10 states of a free atom in the DFT code (1 atoms): 132 s on 8 vCPUs (Intel Xeon).", "r²SCAN+rVV10 single point of a clean slab, for its band edges, in the DFT code (48 atoms): 6 s on one H200.", "r²SCAN+rVV10 single points for the adatom's vibrations in the DFT code, 2 runs (49 atoms): 201 to 231 s each on 16 vCPUs (AMD EPYC, Intel Xeon).", "rev-vdW-DF2 scan of a sheet's lattice constant in the DFT code (3 atoms): 16 s on 8 vCPUs (AMD EPYC).", "rev-vdW-DF2 relaxation of a clean slab, 2 runs (48 atoms): 12 to 43 s each on 16 vCPUs (AMD EPYC).", "rev-vdW-DF2 single point of a clean slab, with the search for lower states, in the DFT code (48 atoms): 37 s on 16 vCPUs (AMD EPYC).", "rev-vdW-DF2 states of a free atom in the DFT code (1 atoms): 65 s on 8 vCPUs (Intel Xeon).", "rev-vdW-DF2 points that settle a minimum, and its search for lower states, in the DFT code, 2 runs (49 atoms): 373 to 659 s each on 16 vCPUs (AMD EPYC, Intel Xeon).", "rev-vdW-DF2 points that settle a saddle, and its search for lower states, in the DFT code (49 atoms): 438 s on 16 vCPUs (Intel Xeon).", "PBEsol scan of a sheet's lattice constant in the DFT code (3 atoms): 12 s on 8 vCPUs (AMD EPYC).", "PBEsol relaxation of a clean slab, 2 runs (48 atoms): 7 to 41 s each on 16 vCPUs (AMD EPYC).", "PBEsol single point of a clean slab, with the search for lower states, in the DFT code (48 atoms): 29 s on 16 vCPUs (AMD EPYC).", "PBEsol states of a free atom in the DFT code (1 atoms): 35 s on 8 vCPUs (Intel Xeon).", "PBEsol points that settle a minimum, and its search for lower states, in the DFT code, 2 runs (49 atoms): 115 to 161 s each on 16 vCPUs (AMD EPYC).", "PBEsol points that settle a saddle, and its search for lower states, in the DFT code (49 atoms): 274 s on 16 vCPUs (Intel Xeon).", "HSE06+D3(BJ) single point of a clean slab, with the search for lower states, in the DFT code (48 atoms): 26 s on one H100.", "HSE06+D3(BJ) states of a free atom in the DFT code (1 atoms): 163 s on 8 vCPUs (Intel Xeon).", "HSE06+D3(BJ) single point of a clean slab, for its band edges, in the DFT code (48 atoms): 9 s on one H100.", "HSE06+D3(BJ) single points, with the search for lower states, in the DFT code (49 atoms): 2,840 s on 32 vCPUs (Intel Xeon)."]}